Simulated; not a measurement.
{"formula": "TiFeIrAl", "space_group": "F-43m", "property": "point defect", "of": {"defect": "Ge on Al's site"}, "method": {"name": "r²SCAN supercell at one k-point, searched from several starting structures in PBEsol, corrected for its size, and set against HSE06's band edges", "program": "VASP 6.6.1, with our DFT code for the band edges and the permittivity, and pydefect 0.10.1 for the correction"}, "notes": ["Charges from +1 to −1 were calculated, in a supercell of 64 atoms whose images lie 10.3 Å apart. There, at one mean-value k-point, away from Γ, VASP relaxed nine defect structures with PBEsol, and then, with r²SCAN, the best at each charge that the defect held. A relaxation stops, often at its first step in the second functional, once it is predicted to gain under 4 meV more in the first or 8 meV in the second, and that gain is counted. One that runs out of steps may have up to 50 meV left. The size correction (after Kumagai and Oba) uses a static permittivity of 45.", "Only the nearest neighbours are listed, so longer bonds may be left out. HSE06 may make the gap of a non-magnetic compound of Fe far too wide, as it does pyrite's by over 1 eV, so levels may lie nearer one edge or both than is given. The edges' error also passes into the formation energies of charged states, and of those with a shallow or localised carrier.", "The remaining notes are on the crystal's structure and ground state.", "In an intermetallic compound, boride, carbide or silicide of a transition metal, the gap in r²SCAN can be too wide as well as too narrow."], "values": {"host_band_gap_eV": 1.62, "stable_charges": [1, 0], "transition_levels": [{"charges": "+1/0", "above_valence_band_eV": 1.62, "below_conduction_band_eV": 0.0, "kind": "shallow donor"}], "formation_energy_with_fermi_level_at_valence_band_top_eV": {"+1": 0.03, "0": 1.65}, "formation_energy_with_fermi_level_in_mid_gap_eV": 0.84, "growth_for_these_energies": {"favours_the_defect": "most", "chemical_potentials_from_elements_at_0_K_eV": {"Ge": -0.78, "Al": -1.24}, "in_equilibrium_with": ["elemental Fe", "solid Ir₂TiAl from OQMD", "solid TiFeGe from our own calculations"]}}, "structure": {"cell": {"a": 5.946}, "sites": [["Ti", "4a", 0, 0, 0], ["Fe", "4c", 0.25, 0.25, 0.25], ["Ir", "4d", 0.75, 0.75, 0.75], ["Al", "4b", 0.5, 0.5, 0.5]], "relaxed_in": "r²SCAN", "starting_structure": "a calculated one from the Open Quantum Materials Database"}, "ground_state": {"method": "r²SCAN", "program": "our DFT code", "energy_above_hull_meV_per_atom": 0, "magnetic_order": "none"}, "notes_on_the_results": {"notes": ["Aligned by the mean electrostatic potential, HSE06's valence-band top lies 0.45 eV below r²SCAN's, and its conduction-band bottom 0.57 eV above r²SCAN's, whose gap is 0.59 eV with the supercell's settings. These values leave out spin–orbit coupling, which narrows the ground state's gap by 0.02 eV. Unless it is said below, a deep level stays put while those edges move, so its depth changes by that edge's shift.", "The level (+1/0) is shallow: no deeper state of its electron was found by a search that began in PBEsol, and a hydrogen-like model with a calculated band mass of 0.55 free-electron masses binds it by under 0.01 eV.", "At a charge of +1, it has 4 Fe at 2.56 Å, 4 Ir at 2.59 Å and 6 Ti at 2.98 Å, where Al had 4 Fe at 2.57 Å, 4 Ir at 2.57 Å and 6 Ti at 2.97 Å.", "This method can miss carriers that trap themselves on low-spin Co in its oxides, so it may miss one on Fe and Ir here, and a shallow level may in truth be deep. At a charge of −1 the extra electrons spread widely from each of the search's usual starting structures that settled in PBEsol, whose conduction band lies too low. So three distorted starting structures were relaxed again at a k-point where that band lies 0.21 eV higher. None gave a settled structure with those electrons localised in the gap. A DX centre isn't ruled out."], "on_the_method": {"known_error": "Twenty donors' levels were 0.15 eV from measured ones on average, but the seven deeper than 0.1 eV were 0.4 off and the worst 1.4; formation energies were 0.5 eV off for Schottky and Frenkel pairs, nearly all in halides, and a like calculation of neutral oxygen vacancies was 0.8 eV off."}}, "run_times": {"this_property": ["Our DFT code, r²SCAN single point (4 atoms, 6×6×6 k-mesh): 3 s on 4 vCPUs (AMD EPYC).", "Our DFT code, HSE06 single point with band energies (4 atoms, 7×7×7 k-mesh, bands at 1 k-point): 18 s on 16 vCPUs (Intel Xeon).", "Our DFT code, r²SCAN single point with band energies (4 atoms, 7×7×7 k-mesh, bands at 4 k-points): 3 s on 4 vCPUs (AMD EPYC).", "Our DFT code, r²SCAN DFPT Γ-point phonons, permittivity and Born charges with their ground state (4 atoms, 9×9×9 k-mesh, 14×14×14 k-mesh for the density and further k-points of its own for the field's response): 46 s on 4 vCPUs (AMD EPYC).", "pydefect, finite-size charge corrections, 7 runs: 1 to 2 s each on 4 vCPUs (AMD EPYC), summing to 13 s.", "Its runs, timed or not, include those on the perfect crystal, and any on an element, but not those behind its hull of competing phases."]}}